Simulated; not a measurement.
{"formula": "Li3(TeO3)(OH)", "space_group": "P2_1/m", "property": "phonon spectrum", "method": {"name": "harmonic phonons by finite displacements in r²SCAN+rVV10", "program": "The DFT code for the forces and phonopy 4.13 for the interpolation, with our own scripts for the force constants and sums", "known_error": "In our tests of r²SCAN on insulators without moments, the highest optical frequency at Γ, without any longitudinal shift, was typically 1.3% from the measured one (91 crystals) and the entropy at 298 K 1.2% (62), with nine in ten within about 6 and 4%, but one soft polar mode was 30% too low."}, "notes": ["The force constants are from frozen waves at 8 distinct wavevectors, on a superlattice that is at least 10 Å across.", "The LO–TO splitting is from Born charges and ε∞ found by perturbation theory with r²SCAN.", "The optical frequencies at Γ are without the shift of the longitudinal modes.", "The sums over the modes are given whether or not the crystal survives to each temperature, and leave out anharmonicity and thermal expansion.", "An instability between the calculated wavevectors could be missed, as could a weak one to a uniform strain.", "The Debye temperature is that of a Debye spectrum with the same mean frequency, and can lie far from the usual one, which rests on the sound waves.", "The dispersion's lines are in the reciprocal axes of the conventional cell, and run from Γ up to the wave that doubles the primitive cell. A point with * is interpolated, which is least sure for the lowest branches, and can make a real mode imaginary. At ζ = 0 the longitudinal modes have their shift for that direction.", "Wavevectors q are in the reciprocal axes of the conventional cell.", "The values leave out spin–orbit coupling.", "The remaining notes are on the crystal's structure and ground state.", "The gap in r²SCAN+rVV10 is typically 20 to 30% too narrow, by our tests."], "caution": "Some of these results are doubtful; see the notes after them.", "values": {"has_imaginary_modes": false, "highest_frequency_cm-1": 3783, "optical_frequencies_at_gamma_cm-1": [94, 102, 128, 132, 137, 137, 180, 192, 200, 203, 212, 225, 255, 267, 274, 336, 345, 347, 351, 357, 357, 376, 382, 392, 397, 426, 441, 445, 463, 463, 468, 474, 484, 489, 494, 521, 523, 535, 552, 587, 643, 674, 682, 701, 706, 733, 743, 771, 780, 3778, 3781], "highest_longitudinal_frequency_at_gamma_cm-1": 3783, "frequencies_at_zone_boundary_cm-1": {"q = (0, 0, 1/2)": [40, 55, 60, 85, 89, 92, 121, 136, 146, 178, 189, 200, 214, 218, 231, 256, 275, 276, 319, 350, 354, 354, 359, 376, 377, 379, 383, 393, 432, 442, 461, 462, 466, 469, 484, 489, 496, 498, 506, 531, 552, 588, 595, 642, 677, 677, 707, 709, 733, 736, 785, 793, 3778, 3782], "q = (0, 1/2, 1/2)": [48, 48, 81, 81, 123, 123, 152, 152, 174, 174, 178, 178, 221, 221, 232, 232, 299, 299, 321, 321, 350, 350, 357, 357, 381, 381, 385, 385, 414, 414, 442, 442, 480, 480, 495, 495, 502, 502, 535, 535, 576, 576, 619, 619, 677, 677, 712, 712, 740, 740, 790, 790, 3780, 3780], "q = (1/2, 0, 0)": [62, 82, 83, 85, 116, 117, 143, 149, 160, 174, 188, 191, 202, 215, 218, 219, 243, 256, 317, 319, 350, 364, 365, 367, 376, 387, 396, 408, 417, 432, 433, 444, 451, 488, 489, 494, 499, 516, 535, 552, 553, 567, 588, 648, 684, 696, 700, 721, 740, 780, 781, 805, 3779, 3780], "q = (1/2, 0, 1/2)": [64, 65, 75, 87, 121, 124, 141, 152, 158, 162, 189, 190, 200, 214, 217, 229, 245, 257, 315, 318, 333, 352, 360, 380, 390, 394, 397, 406, 420, 424, 431, 444, 451, 478, 491, 496, 513, 526, 530, 536, 560, 574, 582, 643, 681, 704, 706, 710, 734, 764, 798, 807, 3778, 3781], "q = (0, 1/2, 0)": [64, 64, 75, 75, 111, 111, 147, 147, 175, 175, 182, 182, 222, 222, 232, 232, 304, 304, 313, 313, 346, 346, 361, 361, 375, 375, 389, 389, 420, 420, 441, 441, 480, 480, 496, 496, 500, 500, 545, 545, 553, 553, 610, 610, 678, 678, 714, 714, 769, 769, 782, 782, 3779, 3779], "q = (1/2, 1/2, 1/2)": [71, 71, 100, 100, 118, 118, 131, 131, 181, 181, 185, 185, 233, 233, 247, 247, 262, 262, 313, 313, 340, 340, 348, 348, 370, 370, 388, 388, 408, 408, 459, 459, 470, 470, 488, 488, 530, 530, 534, 534, 569, 569, 609, 609, 687, 687, 708, 708, 766, 766, 793, 793, 3779, 3779], "q = (1/2, 1/2, 0)": [74, 74, 94, 94, 123, 123, 128, 128, 181, 181, 187, 187, 234, 234, 246, 246, 264, 264, 312, 312, 345, 345, 353, 353, 366, 366, 379, 379, 409, 409, 457, 457, 472, 472, 491, 491, 524, 524, 545, 545, 567, 567, 611, 611, 690, 690, 707, 707, 766, 766, 791, 791, 3779, 3779]}, "dispersion_cm-1": {"(ζ, 0, 0)": {"ζ = 0": [0, 0, 0, 94, 102, 128, 132, 137, 137, 186, 197, 200, 203, 212, 225, 256, 267, 274, 340, 345, 347, 351, 357, 357, 376, 382, 391, 397, 426, 442, 445, 463, 468, 474, 484, 489, 494, 521, 523, 531, 535, 565, 587, 643, 674, 701, 706, 709, 743, 771, 780, 806, 3778, 3781], "ζ = 1/4*": [34, 47, 75, 99, 104, 126, 135, 150, 152, 179, 190, 192, 208, 210, 214, 225, 246, 276, 332, 343, 348, 351, 365, 368, 378, 382, 389, 397, 411, 442, 445, 445, 460, 484, 484, 497, 504, 513, 529, 535, 546, 568, 588, 645, 676, 701, 704, 713, 741, 774, 782, 806, 3778, 3780], "ζ = 1/2": [62, 82, 83, 85, 116, 117, 143, 149, 160, 174, 188, 191, 202, 215, 218, 219, 243, 256, 317, 319, 350, 364, 365, 367, 376, 387, 396, 408, 417, 432, 433, 444, 451, 488, 489, 494, 499, 516, 535, 552, 553, 567, 588, 648, 684, 696, 700, 721, 740, 780, 781, 805, 3779, 3780]}, "(0, ζ, 0)": {"ζ = 0": [0, 0, 0, 94, 102, 132, 136, 137, 137, 180, 192, 200, 203, 212, 225, 255, 267, 274, 336, 345, 347, 351, 357, 357, 375, 382, 392, 397, 426, 441, 460, 463, 468, 474, 476, 484, 494, 521, 523, 535, 552, 552, 587, 643, 674, 682, 706, 733, 743, 771, 780, 794, 3778, 3781], "ζ = 1/4*": [32, 39, 63, 94, 108, 109, 132, 158, 161, 178, 186, 191, 210, 215, 223, 242, 284, 290, 325, 330, 345, 354, 359, 369, 371, 378, 390, 391, 423, 426, 446, 453, 475, 482, 488, 489, 495, 510, 535, 540, 553, 554, 592, 633, 675, 681, 708, 724, 755, 774, 777, 791, 3779, 3780], "ζ = 1/2": [64, 64, 75, 75, 111, 111, 147, 147, 175, 175, 182, 182, 222, 222, 232, 232, 304, 304, 313, 313, 346, 346, 361, 361, 375, 375, 389, 389, 420, 420, 441, 441, 480, 480, 496, 496, 500, 500, 545, 545, 553, 553, 610, 610, 678, 678, 714, 714, 769, 769, 782, 782, 3779, 3779]}, "(0, 0, ζ)": {"ζ = 0": [0, 0, 0, 94, 102, 128, 132, 137, 137, 183, 194, 200, 203, 212, 225, 255, 267, 274, 343, 345, 347, 351, 357, 365, 375, 382, 391, 397, 426, 445, 462, 463, 468, 474, 484, 489, 493, 494, 521, 535, 537, 587, 598, 643, 674, 683, 701, 706, 736, 743, 780, 796, 3778, 3783], "ζ = 1/4*": [28, 35, 42, 92, 96, 110, 129, 135, 144, 181, 190, 200, 213, 214, 221, 256, 271, 275, 334, 347, 348, 354, 363, 366, 375, 383, 387, 395, 429, 443, 462, 462, 468, 470, 484, 491, 492, 496, 513, 534, 545, 588, 596, 642, 675, 680, 705, 707, 735, 740, 783, 794, 3778, 3782], "ζ = 1/2": [40, 55, 60, 85, 89, 92, 121, 136, 146, 178, 189, 200, 214, 218, 231, 256, 275, 276, 319, 350, 354, 354, 359, 376, 377, 379, 383, 393, 432, 442, 461, 462, 466, 469, 484, 489, 496, 498, 506, 531, 552, 588, 595, 642, 677, 677, 707, 709, 733, 736, 785, 793, 3778, 3782]}}, "density_of_states": {"bin_width_cm-1": 200, "percent_of_modes": [22, 29, 28, 17, 1, 0, 0, 0, 0, 0, 0, 0, 0, 0, 0, 0, 0, 0, 4]}, "mean_frequency_cm-1": 520, "mean_frequency_by_element_cm-1": {"Li": 432, "H": 1595, "Te": 179, "O": 404}, "debye_temperature_of_the_mean_frequency_K": 998, "widest_gap_cm-1": 2960, "branch_groups": [{"branches": 44, "range_cm-1": [0, 648], "kinetic_energy_percent": {"O": 42, "Li": 40, "Te": 12}}, {"branches": 8, "range_cm-1": [674, 818], "kinetic_energy_percent": {"O": 67, "H": 23}}, {"branches": 2, "range_cm-1": [3778, 3783], "kinetic_energy_percent": {"H": 94}}], "zero_point_energy_meV_per_atom": 96.8, "vibrational_free_energy_meV_per_atom": {"50 K": 97, "100 K": 95, "200 K": 87, "298 K": 73, "600 K": -4, "1000 K": -158}, "vibrational_entropy_J_per_K_mol_atoms": {"50 K": 1.3, "100 K": 4.2, "200 K": 10.8, "298 K": 17.0, "600 K": 31.0, "1000 K": 42.6}, "isochoric_heat_capacity_J_per_K_mol_atoms": {"50 K": 2.5, "100 K": 6.4, "200 K": 13.3, "298 K": 17.5, "600 K": 21.9, "1000 K": 23.3}, "isochoric_specific_heat_at_298_K_J_per_g_K": 0.736, "mean_on_site_force_constant_N_per_m": {"Li": 82, "H": 281, "Te": 543, "O": 254}, "rms_displacement_along_one_axis_at_298_K_Å": {"Li": 0.121, "H": 0.186, "Te": 0.095, "O": 0.114}, "rms_displacement_along_one_axis_at_0_K_Å": {"Li": 0.082, "H": 0.152, "Te": 0.037, "O": 0.064}, "rms_displacement_by_axis_at_298_K_Å": {"Li": {"a": 0.113, "b": 0.112, "c": 0.133}, "H": {"a": 0.185, "b": 0.223, "c": 0.146}, "Te": {"a": 0.094, "b": 0.095, "c": 0.098}, "O": {"a": 0.102, "b": 0.102, "c": 0.129}}}, "structure": {"cell": {"a": 5.388, "b": 6.299, "c": 6.55, "beta": 113.53}, "sites": [["Li", "2e", 0.2195, 0.25, 0.1508], ["Li", "4f", 0.2468, 0.5165, 0.8433], ["H", "2e", 0.0411, 0.25, 0.458], ["Te", "2e", 0.6728, 0.25, 0.6744], ["O", "2e", 0.0505, 0.25, 0.8144], ["O", "2e", 0.9806, 0.25, 0.2984], ["O", "4f", 0.4032, 0.5257, 0.1735]], "relaxed_in": "r²SCAN+rVV10", "starting_structure": "a measured one from the Crystallography Open Database"}, "ground_state": {"method": "r²SCAN+rVV10", "program": "dft", "energy_above_hull_meV_per_atom": 0, "magnetic_order": "none"}, "notes_on_the_results": {"notes": ["The zone's boundary is listed only where a wave doubles the cell. The softest mode there has 62% of its kinetic energy on Te and 29% on O, and moves the atoms mostly along a.", "The displacements are rough, since they rest on long waves that slide layers, chains or molecules past one another."]}, "run_times": {"this_property": ["r²SCAN+rVV10 single point, 33 runs (18 atoms, 48 k-points): 9 to 18 s each on 4 vCPUs, summing to 8.0 min.", "r²SCAN+rVV10 single point, 104 runs (36 atoms, 24 k-points): 6 to 13 s each on 16 vCPUs (AMD EPYC), summing to 16 min.", "r²SCAN DFPT permittivity and Born charges with their ground state (18 atoms, 48 k-points, further k-points of its own for the field's response): 9 s on 16 vCPUs (AMD EPYC).", "phonopy, phonon spectrum and thermal properties from given force constants (18 atoms): 7 s on 4 vCPUs (AMD EPYC).", "phonopy, phonon density of states from given force constants (18 atoms): 3 s on 4 vCPUs (AMD EPYC).", "phonopy, phonon dispersion from given force constants (18 atoms): 2 s on 4 vCPUs (AMD EPYC).", "Together these used 5.0 vCPU-hours."]}}